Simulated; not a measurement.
{"film": "amorphous InGaZnO₄ of low density (5.53 g/cm³)", "defect": "one H in an oxygen vacancy", "series": "Single H atoms in oxygen vacancies in amorphous InGaZnO₄ of low density (5.53 g/cm³), from site to site", "method": "Plane-wave PAW DFT in our DFT code, at the one k-point (¼, ¼, ¼) and at the film's own fixed lattice. r²SCAN found the structures, with the middle of a smooth cutoff at 330 eV in the searches and then at 540 eV. HSE06, DD-PBE0 and HISS are single points at those structures, at 510 eV. DD-PBE0 has 1/ε∞ = 0.292 of exact exchange, by the film's calculated ε∞, and HISS is a double range-separated hybrid. An even number of electrons was relaxed without spin, and then tested for a lower magnetic state in r²SCAN, but in the hybrids only at saddles with a narrow gap. \"HSE06, relaxed\" is no single point, but has each structure converged again in HSE06. At each charge DFT relaxed starting structures about the site, and for a full shell that stayed there a learned potential proposed more. The lowest form at the site was taken, which needn't be the lowest in the cell. Where hops were searched, it then settled, step by step, into any lower minimum that it reaches with its electrons kept, either over less than 0.2 eV or, if that minimum is no hop away, by a way no higher than its lowest hop. Values are for the settled form unless they say otherwise. Only forms with the H on metal were searched, and a hydroxyl beside trapped electrons may lie lower. Further electrons count as the defect's if a metal within 4.2 Å of the H has a good share of them, so their trap may be a new bond beside it. Some starts at −1 moved metals or an O by 1 to 3 Å to make room for one, and how fast such a form arises is unknown. The learned potential followed up only the first round of those starts, and only where that gave a new or lower form. A formation energy has the Fermi level at the conduction edge, counts O from ½O₂ and H from ½H₂ at rest, and has Kumagai and Oba's correction for a charge's images. A level (q/q′) is the Fermi level at which those charges tie. Levels are counted from the same method's conduction edge in the perfect cell, with its atoms at rest, so a negative one is in the gap and a positive one in the band. That edge is at Γ, from a 2×2×2 mesh. Electrons that spread over more than a quarter of the atoms are the band's, and give no value. Atoms' shares and charges, lengths and harmonic wavenumbers are r²SCAN's. A free energy adds the ideal gas and three modes for each atom that comes or goes, and no other change in the film's vibrations or edges. To see whether the glass itself had relaxed, each full shell's form was undone, with any missing O put back in the best of up to 25 holes. A form one hop away wasn't, and may include such a gain. It's the end of one of the lowest few hops, and others may end lower. In, Ga and Zn count as bonded to O within 2.65, 2.35 and 2.5 Å, and to H within 2.45, 2.2 and 2.25. A bond to O is broken or made if it passes that by 0.15 Å on both sides. Coordinates are in Å from the O, the vacant site, the H or the middle of two H.", "film's_making": "The film is modelled by 8 cubic, periodic and stoichiometric cells of 168 atoms, with no surface and no hydrogen of their own. A learned potential cooled each from a melt, at 10 K/ps from 1,900 to 700 K, in a swollen box that it then released, which left it less dense, with wider voids. r²SCAN relaxed the cells to zero pressure, though a cube keeps a shear stress of about 1 GPa, and aged them: it put a vacancy (neutral, and +2) or a proton at each O, or a hydride beside each metal atom, relaxed, undid that and relaxed again, and kept any form that was over 0.04 eV lower with no O–O or metal–metal bond. A wider search can still find lower ones. A sputtered or ALD film isn't made so, and its structure may differ.", "known_errors": "At 34 sites r²SCAN's search was repeated with twice the effort and another seed. Of their 60 forms, 49 kept their energy within 0.05 eV. Seven came out lower, by up to 0.4 eV (about 30% of r²SCAN's gap), and four higher, by up to 0.75. Forms in five compositions were relaxed again in cells eight times as large, in r²SCAN at the lower cutoff and with no new search. Some bare vacancies then gave their electrons to the band, and fell by 0.4 to 1.5 eV (30% of r²SCAN's gap or more), so the small cell can hold forms that a film wouldn't. They were all three neutral ones whose filled level lay within 0.3 eV of the conduction edge, three of 13 from there to 0.7, and seven of nine at +1 within 0.6, but none of 13 deeper forms. With electrons kept at the defect, 39 levels moved by 0.05 eV (root mean square; 4% of that gap), and 81 formation energies by 0.06, but 20 others, in which more than five atoms move over 0.5 Å, by 0.18 (15%). At the same structures, 16 r²SCAN levels differed in VASP by 0.04 eV, and 40 formation energies by 0.07 (root mean squares; 3 and 5% of the gap). From each method's conduction edge, 29 levels lay on average 0.57 eV higher in r²SCAN than in the RPA with G₀W₀'s edge, and 0.40 higher in HSE06 (19 and 14% of G₀W₀'s gap). DD-PBE0's and HISS's differed from the RPA's by 2 and 5% of it (root mean squares), though their gaps are 17% wider. Those tests were made before starts that rearrange the film were added at −1. With about twice the starts, that form's energy then stayed within 0.05 eV at 11 of 16 sites, fell at two, by up to 0.7 eV (about half of r²SCAN's gap), and rose at three, by up to 0.5. In cells eight times as large, 20 forms with two electrons trapped beside one H were relaxed again too. Five of the nine whose filled level lay over r²SCAN's conduction edge or within 0.3 eV of it gave them to the band, but none of 11 deeper ones. With their electrons kept, their levels moved by 0.05 eV (root mean square; 3% of r²SCAN's gap). ", "lab_check": "We found no measured thermodynamic level or formation energy of this defect in an amorphous film, so those and their trends with composition are unchecked. In crystalline ZnO, r²SCAN makes H on an O site a shallow donor, as is observed. Five of hydrogen's harmonic wavenumbers in crystalline ZnO and In₂O₃ were 5.3% from measured ones in r²SCAN (root mean square, with the stretches' anharmonicity taken out), which just misses our bar of 5%. This defect's two were 8% low and 5% high. HSE06's gap of amorphous InGaZnO₄ is 21% under measured ones, and DD-PBE0's and HISS's are 8 to 9% over.", "cell": {"atoms": "In24 Ga24 Zn24 O96", "side_Å": 13.27, "film's_density_g/cm³": 5.53}, "site": "cell 6, site 156 (In3Zn), an O that was chosen at random, apart from its cell's others", "that_O_in_the_perfect_film": {"its_metals_(and_how_many_O_each_has)": "Zn at 1.98 Å (4 O), In at 2.15 Å (6 O), In at 2.40 Å (6 O), In at 2.40 Å (5 O)", "Bader_charge_e": -1.31, "electron's_potential_energy_over_the_mean_at_O_eV": 0.37, "atoms_within_3.5_Å_xyz": "O 0.00 0.00 0.00; Zn 1.08 -1.50 -0.71; In 0.81 1.73 -0.98; In -0.56 -1.66 1.63; In -2.16 0.90 0.51; O -1.22 2.44 -0.57; O -0.52 -2.73 -0.24; O 1.72 2.06 0.94; In 0.48 1.39 2.47; O -2.49 -0.98 1.29; O 1.60 -2.25 1.13; O 0.24 -0.51 3.15; O -1.41 2.20 2.04; O 2.80 0.93 -1.53"}, "cell's_gap_eV": {"r²SCAN": 1.4, "HSE06": 2.57, "DD-PBE0": 3.68, "HISS": 3.44, "HSE06, relaxed": 2.65}, "calculated_static_permittivity_in_the_correction": 11.0, "charges": [{"charge": "+1", "starting_structures": "28", "hydrogen_is": "H on metal", "hydrogen": [{"nearest_O_Å": 2.607, "its_metals": "Zn at 1.61 Å (3 O), In at 1.83 Å (5 O)", "Bader_charge_e": -0.42}], "from_the_chosen_site_Å": 1.42, "film's_change": {"furthest_move": "In by 1.33 Å", "move_over_0.5_Å": "2 In, 5 O, 1 Ga and 1 Zn", "bonds_broken": "2 In–O, 1 Ga–O and 1 Zn–O", "bonds_made": "1 In–O, 1 Ga–O and 1 Zn–O"}, "atoms_within_3.5_Å_xyz": "H 0.00 0.00 0.00; Zn 0.66 -1.39 0.48; In 0.28 1.80 0.18; O -1.85 1.72 0.64; O 1.23 -1.91 -1.32; O -1.20 -2.17 1.01; O 2.39 1.21 -0.34; O -1.37 -0.68 -2.62; Zn 2.45 -0.17 -1.80; O -0.44 2.61 -1.68; O 1.09 -2.08 2.22; O 0.79 2.35 2.09; In -0.56 1.17 -3.21", "H's_wavenumbers_cm⁻¹": [1895, 833, 468], "formation_energy_eV": {"r²SCAN": 2.25, "HSE06": 2.28, "DD-PBE0": 2.78, "HISS": 2.78, "HSE06, relaxed": 2.31}, "of_which_the_images'_correction_in_r²SCAN_eV": 0.09, "a_lower_form_one_hop_away": {"hop": "from H on metal to a hydroxyl", "barrier_in_r²SCAN_eV": 0.98, "formation_energy_eV": {"r²SCAN": 1.56, "HSE06": 1.51, "DD-PBE0": 2.05, "HISS": 2.18, "HSE06, relaxed": 1.54}}, "to_add_for_a_free_energy_eV": {"note": "Those two gases can't be in equilibrium together. In H₂, water sets a far lower potential for O, which wasn't calculated."}}, {"charge": "0", "starting_structures": "9, of which 5 gave electrons to the conduction band", "hydrogen_is": "H on metal", "hydrogen": [{"nearest_O_Å": 2.427, "its_metals": "In at 1.97 Å (4 O), In at 1.98 Å (5 O), In at 2.39 Å (4 O)", "Bader_charge_e": -0.5}], "trapped_electrons": {"of_the_highest_filled_level": "In with 4 O has 20% (and gains 0.38 e), Zn with 3 O has 20% (and gains 0.25 e)", "closest_of_those_metals": "In–Zn at 2.85 Å, against 3.26 in the perfect film"}, "from_the_chosen_site_Å": 0.97, "film's_change": {"furthest_move": "O by 1.06 Å", "move_over_0.5_Å": "1 O and 1 In", "bonds_broken": "1 In–O"}, "trapped_electrons'_Kohn–Sham_level_eV": {"r²SCAN": -0.26, "HSE06": -0.85, "DD-PBE0": -1.84, "HISS": -1.42, "HSE06, relaxed": -0.86}, "formation_energy_eV": {"r²SCAN": 3.8, "HSE06": 3.55, "DD-PBE0": 3.59, "HISS": 3.76, "HSE06, relaxed": 3.55}}, {"charge": "−1", "starting_structures": "80, of which 47 gave electrons to the conduction band, 5 trapped their charge elsewhere in the film and 6 went to another place or bonding", "hydrogen_is": "H on metal", "hydrogen": [{"nearest_O_Å": 2.703, "its_metals": "Zn at 1.63 Å (3 O), In at 1.89 Å (5 O)", "Bader_charge_e": -0.45}], "trapped_electrons": {"of_the_highest_filled_level": "In with 3 O has 20% (and gains 0.67 e), In with 4 O has 12% (and gains 0.43 e)", "closest_of_those_metals": "In–In at 2.81 Å, against 3.22 in the perfect film"}, "from_the_chosen_site_Å": 1.34, "film's_change": {"furthest_move": "O by 1.20 Å", "move_over_0.5_Å": "2 O and 1 In", "bonds_broken": "2 In–O", "bonds_made": "2 Ga–O"}, "atoms_within_3.5_Å_xyz": "H 0.00 0.00 0.00; Zn 0.68 -1.38 0.53; In 0.44 1.84 0.06; O 1.32 -2.01 -1.25; O 2.47 1.12 -0.38; O -1.58 2.19 0.62; O -1.02 -2.39 1.11; O -1.23 -0.86 -2.71; Zn 2.60 -0.39 -1.70; O 1.16 2.05 2.08; O -0.26 2.52 -1.87; O 1.31 -2.03 2.22; Zn -2.18 2.42 -1.14; In -0.39 0.97 -3.30", "H's_wavenumbers_cm⁻¹": [1726, 866, 541], "trapped_electrons'_Kohn–Sham_level_eV": {"r²SCAN": -0.12, "HSE06": -0.72, "DD-PBE0": -1.67, "HISS": -1.19, "HSE06, relaxed": -1.0}, "formation_energy_eV": {"r²SCAN": 3.9, "HSE06": 3.55, "DD-PBE0": 3.19, "HISS": 3.69, "HSE06, relaxed": 3.5}, "of_which_the_images'_correction_in_r²SCAN_eV": 0.13, "to_add_for_a_free_energy_eV": {"note": "Those two gases can't be in equilibrium together. In H₂, water sets a far lower potential for O, which wasn't calculated."}}], "level_(+1/−1)_from_the_conduction_edge_eV": {"r²SCAN": 0.83, "HSE06": 0.64, "DD-PBE0": 0.2, "HISS": 0.45, "HSE06, relaxed": 0.59}, "that_level_with_the_lower_forms_one_hop_away_eV": {"r²SCAN": 1.17, "HSE06": 1.02, "DD-PBE0": 0.57, "HISS": 0.75, "HSE06, relaxed": 0.98}, "stable_charge_at_the_conduction_edge,_before_any_hop": {"r²SCAN": "+1", "HSE06": "+1", "DD-PBE0": "+1", "HISS": "+1", "HSE06, relaxed": "+1"}, "those_methods_agree_on_it": true, "formation_energy_of_this_site's_vacancy_with_no_H,_before_any_settling_elsewhere,_by_charge_eV": {"+2": {"r²SCAN": 2.17, "HSE06": 2.38, "DD-PBE0": 3.36, "HISS": 3.28, "HSE06, relaxed": 2.45}, "0": {"r²SCAN": 2.84, "HSE06": 2.49, "DD-PBE0": 2.53, "HISS": 2.68, "HSE06, relaxed": 2.49}}, "energy_of_filling_it_from_H₂,_for_each_H,_with_electrons_at_the_conduction_edge_eV": {"from charge 0 to +1": {"r²SCAN": -0.59, "HSE06": -0.21, "DD-PBE0": 0.25, "HISS": 0.1, "HSE06, relaxed": -0.18}, "from charge +2 to +1": {"r²SCAN": 0.08, "HSE06": -0.1, "DD-PBE0": -0.58, "HISS": -0.49, "HSE06, relaxed": -0.14}}, "repeats": [{"method": "Exact exchange with RPA correlation in our DFT code, on r²SCAN's orbitals, with a screening cutoff of 200 eV and at the same k-point and structures. The program warns of so coarse a mesh, but in one InGaZnO₄ cell a 2×2×2 one moved a level and two barriers by under 0.01 eV (about 1% of a barrier). The gap and the edge are G₀W₀'s, on r²SCAN, with a 2×2×2 mesh and a screening cutoff of 100 eV, and the images' correction is r²SCAN's.", "cell's_gap_eV": 3.15, "level_(+1/−1)_from_the_conduction_edge_eV": 0.24}], "notes": ["At charge +1, the film doesn't go back once the defect is undone, but in r²SCAN stays 0.10 eV over where it began.", "At charge 0, in r²SCAN, the highest filled level lies over the conduction edge or within 0.6 eV of it, so in a larger cell the band may take its electrons.", "At charge −1, in r²SCAN, the highest filled level lies over the conduction edge or within 0.3 eV of it, so in a larger cell the band may take its electrons.", "At charge −1, a start in which the vacancy or its H went to another place or bonding lay 0.2 eV lower in the search."], "note_on_the_runs": "A run of rough relaxations has up to four, with the time of all and the steps of the longest.", "run_times": ["rough r²SCAN relaxations of a search, in our DFT code, 20 runs (168 atoms): 55 to 638 s each on 8 vCPUs (AMD EPYC).", "relaxations with a learned potential, and not DFT, 2 runs (168 atoms): 4 to 7 s each on one shared H100.", "rough r²SCAN relaxations of a search, in our DFT code, 46 runs (168 atoms): 86 to 1,909 s each on 4 vCPUs (AMD EPYC, AMD EPYC 9755, Intel Xeon).", "r²SCAN relaxation and single point, in our DFT code, 5 runs (168 atoms): 195 to 1,314 s each on 8 vCPUs (AMD EPYC, AMD EPYC 9755, Intel Xeon).", "single points in HSE06, DD-PBE0, HISS, with the search for lower states, in our DFT code, 3 runs (168 atoms): 45 to 178 s each on one H100.", "HSE06 relaxation and single point, in our DFT code, 3 runs (168 atoms): 28 to 70 s each on one H100.", "r²SCAN force constants by finite differences, in our DFT code, 3 runs (168 atoms): 240 to 521 s each on 8 vCPUs (AMD EPYC, AMD EPYC 9755).", "the molecule O₂ in each method, in our DFT code (2 atoms): 229 s on 8 vCPUs (AMD EPYC).", "the molecule H₂ in each method, in our DFT code (2 atoms): 53 s on one H200.", "single point with r²SCAN, then GW, in our DFT code (168 atoms): 41 s on one H200.", "single point with r²SCAN, then the RPA, in our DFT code, 2 runs (168 atoms): 309 to 314 s each on one H100.", "single points in HSE06, DD-PBE0, HISS, with the search for lower states, in our DFT code (168 atoms): 51 s on one H200.", "HSE06 relaxation and single point, in our DFT code (168 atoms): 20 s on one H200.", "single points in r²SCAN, HSE06, DD-PBE0, HISS, with the search for lower states, in our DFT code (168 atoms): 166 s on one H200.", "single points in HSE06, with the search for lower states, in our DFT code (168 atoms): 36 s on one H200."]}